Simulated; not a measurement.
{"formula": "PtGe", "space_group": "Pnma", "property": "Seebeck coefficient against doping and temperature", "of": {"carriers": "holes"}, "method": {"name": "Boltzmann equation at a constant relaxation time, on r²SCAN's bands with spin–orbit coupling", "program": "The DFT code and BoltzTraP2 26.3.1", "known_error": "In our tests on six undoped semimetals at 300 K, it had the wrong sign in four, and missed the measured coefficients by 9 to 177 μV/K. In later tests with the DFT code on ScAs and WSi₂, whose bands overlap by over 1 eV, it had the right signs, and missed their small coefficients by up to 7 μV/K. Our only test on a doped crystal whose bands overlap by over 0.1 eV in r²SCAN was Cu₃SbSe₄, which is really a semiconductor, and there it missed measured coefficients by up to 340 μV/K."}, "notes": ["Each mass is that of one parabolic band with as many holes and the same conductivity or Seebeck coefficient. Those are of the holes alone, and count the undoped crystal's own among them. The Seebeck mass is null where no such band was found.", "The values without an axis are for grains of all orientations side by side.", "While one sign of carrier conducts, the coefficient depends on how the relaxation time changes with energy, and not on its length. The second set of values has scattering in proportion to the density of states, which in doped crystals missed measurements by more, nearly always falling short, and sometimes had the wrong sign. Among undoped semimetals it had the measured sign in CoSi, NbP, NbAs, TaAs and ScAs, but on r²SCAN's bands not in Fe₂VAl.", "Doping only moves the Fermi level in the static crystal's bands, which is crude at 10²¹ per cm³. Phonon drag and polarons are left out, and whether the crystal can be so doped or so heated isn't calculated."], "caution": "Some of these results are doubtful; see the notes after them.", "structure": {"cell": {"a": 5.777, "b": 3.712, "c": 6.125}, "sites": [["Pt", "4c", 0.003, 0.25, 0.1935], ["Ge", "4c", 0.3131, 0.25, 0.9129]], "relaxed_in": "r²SCAN", "starting_structure": "a measured one from the Crystallography Open Database"}, "values": {"seebeck_coefficient_microvolt_per_K": null}, "ground_state": {"method": "r²SCAN", "program": "dft", "energy_above_hull_meV_per_atom": 0, "magnetic_order": "none"}, "notes_on_the_results": {"notes": ["The interpolation misses further points by about 20 meV, which is more than our check allows. So the figures are only a guide, and aren't counted as this crystal's values.", "The undoped crystal's own electrons and holes change the coefficient by 10 μV/K or more up to 10²¹ per cm³ at 300 K, up to 10²¹ at 600 K and up to 10²¹ at 900 K, and the second set's often at heavier doping and lower temperature too. Those values, of which some even have their sign reversed, hang on the overlap, and on giving electrons and holes the same relaxation time.", "The bands have an overlap of 1.74 eV, against an overlap of 1.60 eV without spin–orbit coupling. A narrow gap or an overlap can change much with the method, and these results with it.", "Within 0.3 eV of their top, the valence bands have maxima at a point near k = (0.39, 0, 0.28) (4 valleys). Here k is in the reciprocal axes of the conventional cell. Valleys with a barrier of under 15 meV between them count as one.", "BoltzTraP2 interpolated the bands from 833 k-points that symmetry leaves distinct, and misses further points in and around the overlap by about 20 meV.", "If the real crystal has a gap, even HSE06 may leave it too narrow or closed, since the structure was relaxed without one, which can move the bonds that set it.", "The undoped values hang on the overlap, and the coefficient above all on the assumption that electrons and holes have the same relaxation time.", "No doping that was calculated gives the coefficient the carriers' own sign, so they have no power factor."]}, "run_times": {"this_property": ["r²SCAN+SOC single point with band energies, 4 runs (8 atoms, 400 k-points): from 22 s (bands at 63 k-points) to 46 s (bands at 262 k-points) on 16 vCPUs (AMD EPYC), summing to 2.4 min.", "BoltzTraP2, band interpolation and Boltzmann transport (8 atoms, 10 bands, 833 irreducible k-points): 28 s on 4 vCPUs (Intel Xeon).", "BoltzTraP2, band interpolation and search for valleys (8 atoms, 10 bands, 833 irreducible k-points): 24 s on 4 vCPUs (Intel Xeon).", "Together these used 41 vCPU-minutes."]}}